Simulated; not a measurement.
{"formula": "WMo11", "space_group": "Immm", "property": "electric field gradients and quadrupole couplings", "method": {"name": "r²SCAN", "program": "dft", "known_error": "In our tests on 74 crystals, 83 quadrupole couplings of various elements lay typically 10% from the measured ones, and within 25% four times in five, though small ones can be far off."}, "notes": ["Spin–orbit coupling is left out, which can move the gradients at and beside W. In our tests it moved some heavy elements' by next to nothing, and Bi's in Bi₂Se₃ by over half."], "caution": "Some of these results are doubtful; see the notes after them.", "values": {"sites": null}, "structure": {"cell": {"a": 4.458, "b": 6.3, "c": 13.375}, "sites": [["W", "2a", 0, 0, 0], ["Mo", "2d", 0.5, 0, 0.5], ["Mo", "4h", 0, 0.2497, 0.5], ["Mo", "4i", 0, 0, 0.3331], ["Mo", "4j", 0.5, 0, 0.1664], ["Mo", "8l", 0, 0.2501, 0.1667]], "relaxed_in": "r²SCAN", "starting_structure": "a guess, made by putting other elements into another crystal's structure, and relaxing or resizing it with learned potentials"}, "ground_state": {"method": "r²SCAN", "program": "dft", "energy_above_hull_meV_per_atom": 1, "magnetic_order": "none"}, "notes_on_the_results": {"notes": ["The gradients are for atoms at rest. Vzz is the tensor's principal value of largest size, in 10²¹ V/m², and η its asymmetry. C_Q is the size of eQVzz/h, for ⁹⁵Mo, which has spin 5/2 and Q = −22 mb (Stone, IAEA, INDC(NDS)-0833, 2021). A site's number counts its element's sites in the structure's order. None is given as a value, since a gradient at Mo didn't settle.", "The gradient at Mo1 didn't settle, since its Vzz of about −0.26 changes by 0.16 on a coarser mesh of k-points.", "At Mo2, Vzz = −0.76 along a and η = 0.63, so ⁹⁵Mo has C_Q = 0.406 MHz and its highest NQR line at 0.114 MHz. A coarser mesh of k-points changes it by 16%.", "The gradient at Mo3 didn't settle, since its Vzz of about +0.27 changes by 0.15 on a coarser mesh of k-points.", "The gradient at Mo4 didn't settle, since its Vzz of about +0.15 changes by 0.16 on a coarser mesh of k-points.", "At Mo5, Vzz = −0.66 along its bonds to Mo and W and η = 0.17, so ⁹⁵Mo has C_Q = 0.350 MHz and its highest NQR line at 0.104 MHz. A coarser mesh of k-points changes it by 21%.", "By Löwdin's projections, Mo2's d orbitals hold 5.25 electrons, and dxy + dx²−y² − (dxz + dyz)/2 − dz² is −0.02, with z along the axis of Vzz; Mo5's d orbitals hold 5.24 electrons, and dxy + dx²−y² − (dxz + dyz)/2 − dz² is −0.02, with z along the axis of Vzz. These counts move charge from anions to cations, so they compare only between sites with like neighbours, and to about 0.03 electron. A positive imbalance makes Vzz more positive, but uneven p orbitals, which aren't counted, often outweigh it.", "Vzz at other sites: W −0.37. Vzz at W is unsure, since it changes much with the k-points.", "At another element's site that isn't called unsure, a coarser mesh of k-points may change the gradient by up to a quarter, or by 0.04 × 10²¹ V/m² where it is small."]}, "run_times": {"this_property": ["r²SCAN single point with electric field gradients, 2 runs (12 atoms): 10 s (480 k-points) and 17 s (960 k-points) on 16 vCPUs (AMD EPYC).", "r²SCAN single point (12 atoms, 480 k-points): 13 s on 16 vCPUs (AMD EPYC).", "Together these used 11 vCPU-minutes."]}}